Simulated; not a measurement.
{"material": "I4/mmm TiGa₃(001) on I4₁/amd YSi₂(001)", "family": "joints between two conductors", "design": {"substrate": "YSi2", "film": "TiGa3", "fit": 1}, "method": "One abrupt interface between two stoichiometric slabs in vacuum, at 0 K, with the film strained to the substrate. Indices are on the axes of each space group's standard setting. Each crystal was relaxed beforehand in r²SCAN+rVV10 in VASP. The learned potential PET-MAD ranked its faces and endings, and with D3 chose the arrangement, and but for magnetic metals and some other magnets set the film's thinning and inner displacements and each slab's far face, which DFT holds as they are. r²SCAN+rVV10 in our DFT code (PAW, 480 eV, dipole correction) relaxed up to 6 Å on each side of the interface, and the same atoms of each slab alone, for up to three pairs of endings. The values are those of the pair with the highest work of separation less the cost of its two cuts, which is the potential's less what the bare slabs gain in DFT.", "check_against_measurements": {"summary": "The works were compared with published values for 30 pairs. The 6 pairs of solid elements, whose values rest on estimated surface energies, were 0.27 J/m² off (root mean square), but the 24 of a metal on a carbide, nitride or boride, mostly measured as liquid drops and then raised by 28% (the median by which the solid metals' calculated surface energies exceed their liquids' measured surface tensions), were 1.3 J/m² too high on average, and their differences hardly beat predicting none (1.15 against 1.26 J/m²). The work functions of 41 faces, nearly all of elements, were 0.31 eV off, and 0.11 eV too low on average. Works between other compounds, and the distance, are unchecked. About a fifth of the library was added after this comparison: most of its magnets, ordered alloys and semimetals, every crystal of over 24 atoms, and those with Pr, Nd or a noble gas.", "properties": {"work of separation": {"bar": "missed, with an error in a change of 1.18 J/m², against a bar of 0.45 and 1.44 for predicting no change", "least_change_taken_as_resolved": "1.45 J/m²"}, "contact potential": {"bar": "missed, with an error in a change of 0.41 eV, against a bar of 0.30 and 0.82 for predicting no change", "least_change_taken_as_resolved": "0.45 eV"}}}, "warnings": ["Nothing tests how far the two crystals would react in time, or whether this interface could be grown. Other faces, endings or oxygen contents can give very different values."], "substrate": {"formula": "YSi2", "space_group": "I4_1/amd", "lattice_lengths_A": [3.953, 3.953, 14.593], "face": "(001)", "cells_in_the_ending": 1, "outer_planes_before_relaxing": "Si, Y at 1.2 Å, Si at 2.4 Å", "on_the_relaxed_bare_face": "each element's outermost atom lies at a depth of 0.0 Å for Si and 1.1 Å for Y", "bare_work_function_eV": 4.52}, "film": {"formula": "TiGa3", "space_group": "I4/mmm", "lattice_lengths_A": [3.751, 3.751, 8.709], "face": "(001)", "cells_in_the_ending": 1, "outer_planes_before_relaxing": "TiGa, Ga₂ at 2.2 Å", "on_the_relaxed_bare_face": "each element's outermost atom lies at a depth of 0.0 Å for Ga and 0.4 Å for Ti", "note": "The lattice lengths are the unstrained crystal's, and the bare levels the strained film's.", "bare_work_function_eV": 4.36}, "fit": "9 cells of TiGa₃(001) on 8 of YSi₂(001), with [010] along [1-10], in 125.0 Å² and 204 atoms; the film is strained by −0.6% and −0.6% in the plane and +0.5% along its normal", "values": {"work_of_separation_J_per_m2": 2.36, "shortest_distance_across_A": 2.39, "contact_potential_eV": -0.16}, "standard_errors": {}, "definitions": {"work_of_separation_J_per_m2": "The energy to part the interface into two relaxed slabs, with the film still strained.", "shortest_distance_across_A": "The shortest distance between an atom of the substrate and one of the film.", "contact_potential_eV": "The film's work function less the substrate's, on the bare faces that join."}, "search": ["the learned potential PET-MAD, with D3's dispersion, relaxed 32 placings of 2 pairs of endings, and has a work of separation of 2.57 J/m² for this one", "YSi₂ ends, before relaxing and in one cell of its face, in Si, Y at 1.2 Å, Si at 2.4 Å", "TiGa₃ ends, before relaxing and in one cell of its face, in TiGa, Ga₂ at 2.2 Å"], "other_endings": ["in the same DFT with TiGa₃ ending in Ga₂, TiGa at 2.2 Å, which ranks 0.65 J/m² behind: contact potential +0.03 eV and work of separation 1.73 J/m², with a bare work function of 4.55 eV for TiGa₃ and Ga–Si nearest across (its joined cell's furthest atom, of Si, moved 0.49 Å)"], "bonding": "shortest distance across 2.39 Å (Ga–Si, the film's atom first); contacts within 1.17 times their covalent radii and 0.7 Å of both atoms' shortest: Ga–Si 6.4 per nm² at 2.39–2.54 Å, Ti–Si 12.8 per nm² at 2.42–2.97 Å, Ga–Y 1.6 per nm² at 3.13 Å, Ti–Y 1.6 per nm² at 3.39 Å", "structure": {"cell_A": [[7.905, 7.905, 0.0], [-7.905, 7.905, 0.0], [0.0, 0.0, 40.32]], "symbols": "Si Y Si Si Y Si Si Y Si Si Y Si Si Y Si Si Y Si Si Y Si Si Y Si Si Y Si Si Y Si Si Y Si Si Y Si Si Y Si Si Y Si Si Y Si Si Y Si Si Y Si Si Y Si Si Y Si Si Y Si Si Y Si Si Y Si Si Y Si Si Y Si Si Y Si Si Y Si Si Y Si Si Y Si Si Y Si Si Y Si Si Y Si Si Y Si Ga Ga Ti Ga Ga Ga Ti Ga Ga Ga Ti Ga Ga Ga Ti Ga Ga Ga Ti Ga Ga Ga Ti Ga Ga Ga Ti Ga Ga Ga Ti Ga Ga Ga Ti Ga Ga Ga Ti Ga Ga Ga Ti Ga Ga Ga Ti Ga Ga Ga Ti Ga Ga Ga Ti Ga Ga Ga Ti Ga Ga Ga Ti Ga Ga Ga Ti Ga Ga Ga Ti Ga Ga Ga Ti Ga Ga Ga Ti Ga Ga Ga Ti Ga Ga Ga Ti Ga Ga Ga Ti Ga Ga Ga Ti Ga Ga Ga Ti Ga Ga Ga Ti Ga Ga Ga Ti Ga", "substrate_atoms": 96, "positions_from_the_learned_potential_A": [[-1.97, 3.95, 7.25], [-3.95, 5.93, 8.35], [-1.97, 3.95, 9.54], [-1.97, 5.93, 10.79], [3.95, 11.86, 11.98], [-1.98, 5.93, 13.1], [-3.95, 5.93, 14.35], [-1.98, 3.95, 15.49], [-3.91, 5.86, 16.66], [3.94, 11.8, 17.93], [-2.0, 5.91, 19.13], [-0.13, 7.91, 20.5], [-1.97, 7.9, 7.25], [-3.95, 9.88, 8.35], [-1.97, 7.9, 9.54], [-1.97, 9.88, 10.79], [-3.95, 7.9, 11.98], [-1.98, 9.88, 13.1], [-3.95, 9.88, 14.35], [-1.95, 7.9, 15.47], [-3.91, 9.94, 16.66], [-3.91, 7.9, 17.77], [-2.0, 9.9, 19.13], [0.25, 11.9, 20.26], [-5.93, 7.9, 7.25], [0.0, 1.97, 8.35], [-5.93, 7.9, 9.54], [-5.93, 9.88, 10.79], [-0.0, 15.81, 11.98], [1.98, 1.98, 13.1], [0.0, 1.98, 14.35], [-5.93, 7.91, 15.48], [-0.04, 2.04, 16.66], [7.86, 7.9, 17.77], [-5.93, 9.87, 18.81], [3.7, 3.91, 20.26], [1.98, 3.95, 7.25], [0.0, 5.93, 8.35], [1.98, 3.95, 9.54], [1.98, 5.93, 10.79], [-0.0, 3.95, 11.98], [1.98, 5.93, 13.1], [0.0, 5.93, 14.35], [1.98, 3.98, 15.49], [0.01, 5.98, 16.72], [0.0, 4.01, 17.93], [1.97, 6.07, 19.21], [4.08, 7.9, 20.5], [1.98, 7.9, 7.25], [0.0, 9.88, 8.35], [1.98, 7.9, 9.54], [1.98, 9.88, 10.79], [-0.0, 7.9, 11.98], [1.98, 9.88, 13.1], [0.0, 9.88, 14.35], [1.98, 7.9, 15.51], [0.02, 9.82, 16.72], [-0.06, 7.9, 18.05], [1.97, 9.73, 19.21], [3.71, 11.9, 20.26], [1.98, 11.85, 7.25], [0.0, 13.83, 8.35], [1.98, 11.85, 9.54], [-5.93, 5.93, 10.79], [-0.0, 11.86, 11.98], [-5.93, 5.93, 13.1], [0.0, 13.83, 14.35], [1.98, 11.83, 15.5], [-0.04, 13.77, 16.66], [0.01, 11.8, 17.93], [-5.93, 5.93, 18.82], [-4.07, 7.91, 20.02], [-1.97, 11.85, 7.25], [3.96, 5.93, 8.35], [-1.97, 11.85, 9.54], [-1.97, 13.83, 10.79], [-3.95, 11.86, 11.98], [5.93, 5.93, 13.1], [3.95, 5.93, 14.35], [-1.98, 11.86, 15.49], [3.94, 5.98, 16.72], [3.94, 4.0, 17.93], [-1.95, 13.81, 19.12], [-7.8, 7.9, 20.01], [5.93, 7.9, 7.25], [3.96, 9.88, 8.35], [5.93, 7.9, 9.54], [-1.97, 1.97, 10.79], [3.95, 7.9, 11.98], [-1.98, 1.98, 13.1], [3.95, 9.88, 14.35], [5.9, 7.91, 15.48], [3.94, 9.82, 16.72], [4.01, 7.9, 18.06], [-1.96, 1.99, 19.12], [0.24, 3.91, 20.26], [0.65, 14.49, 33.07], [0.66, 11.86, 33.07], [1.97, 13.17, 30.82], [-0.66, 13.17, 30.94], [0.66, 11.86, 28.71], [0.66, 14.49, 28.71], [-0.65, 13.17, 26.51], [1.97, 13.19, 26.5], [0.68, 14.5, 24.24], [0.64, 11.88, 24.31], [4.53, 5.38, 22.15], [-0.76, 13.2, 22.11], [-4.62, 9.22, 33.07], [-4.62, 6.59, 33.07], [-3.3, 7.9, 30.82], [-5.93, 7.9, 30.94], [-4.61, 6.59, 28.71], [-4.61, 9.22, 28.71], [-5.93, 7.9, 26.48], [-3.32, 7.9, 26.58], [-4.64, 9.2, 24.24], [-4.64, 6.59, 24.24], [7.1, 7.9, 22.24], [-5.93, 7.89, 21.74], [-1.98, 11.86, 33.07], [-1.98, 9.22, 33.07], [-0.67, 10.53, 30.82], [-3.3, 10.53, 30.94], [-1.98, 9.22, 28.71], [-1.98, 11.86, 28.71], [-3.31, 10.54, 26.51], [-0.67, 10.55, 26.6], [-1.98, 11.85, 24.28], [-2.04, 9.29, 24.46], [1.97, 2.74, 22.06], [-3.19, 10.51, 22.12], [3.29, 11.86, 33.07], [3.29, 9.22, 33.07], [4.6, 10.53, 30.82], [1.97, 10.53, 30.94], [3.29, 9.22, 28.71], [3.29, 11.86, 28.71], [1.97, 10.56, 26.54], [4.61, 10.55, 26.6], [3.31, 11.88, 24.32], [3.24, 9.28, 24.49], [-0.58, 10.41, 22.15], [1.97, 10.47, 22.27], [-1.98, 6.59, 33.07], [-1.98, 3.95, 33.07], [-0.67, 5.26, 30.82], [-3.3, 5.26, 30.94], [-1.98, 3.95, 28.71], [-1.98, 6.59, 28.71], [-3.31, 5.26, 26.51], [-0.67, 5.26, 26.6], [-2.05, 6.52, 24.46], [-1.98, 3.95, 24.28], [1.97, 13.05, 22.07], [-3.2, 5.29, 22.12], [0.65, 9.22, 33.07], [0.66, 6.59, 33.07], [1.97, 7.9, 30.82], [-0.66, 7.9, 30.94], [0.66, 6.59, 28.71], [0.66, 9.22, 28.71], [-0.68, 7.9, 26.55], [1.97, 7.9, 26.65], [0.7, 9.28, 24.49], [0.7, 6.51, 24.49], [-3.15, 7.9, 22.24], [-0.63, 7.9, 22.85], [5.92, 9.22, 33.07], [5.93, 6.59, 33.07], [7.24, 7.9, 30.82], [4.61, 7.9, 30.94], [5.93, 6.59, 28.71], [5.93, 9.22, 28.71], [4.62, 7.9, 26.55], [7.26, 7.9, 26.58], [5.99, 9.29, 24.46], [5.99, 6.51, 24.46], [1.97, 7.9, 22.21], [4.58, 7.9, 22.85], [0.65, 3.95, 33.07], [0.66, 1.32, 33.07], [1.97, 2.63, 30.82], [-0.66, 2.63, 30.94], [0.66, 1.31, 28.71], [0.66, 3.95, 28.71], [-0.65, 2.63, 26.51], [1.97, 2.62, 26.5], [0.64, 3.92, 24.31], [0.69, 1.3, 24.24], [4.53, 10.41, 22.15], [-0.76, 2.6, 22.11], [3.29, 6.59, 33.07], [3.29, 3.95, 33.07], [4.6, 5.26, 30.82], [1.97, 5.26, 30.94], [3.29, 3.95, 28.71], [3.29, 6.59, 28.71], [1.97, 5.24, 26.54], [4.61, 5.26, 26.6], [3.24, 6.52, 24.49], [3.31, 3.92, 24.31], [-0.58, 5.38, 22.16], [1.97, 5.32, 22.27]], "relaxed_positions_A": [[-1.97, 3.95, 7.25], [-3.95, 5.93, 8.35], [-1.97, 3.95, 9.54], [-1.97, 5.93, 10.79], [3.95, 11.86, 11.98], [-1.98, 5.93, 13.1], [-3.95, 5.93, 14.35], [-1.98, 3.95, 15.5], [-3.92, 5.86, 16.68], [3.95, 11.78, 17.94], [-2.01, 5.92, 19.11], [-0.19, 7.9, 20.62], [-1.97, 7.9, 7.25], [-3.95, 9.88, 8.35], [-1.97, 7.9, 9.54], [-1.97, 9.88, 10.79], [-3.95, 7.9, 11.98], [-1.98, 9.88, 13.1], [-3.95, 9.88, 14.35], [-1.93, 7.91, 15.52], [-3.92, 9.95, 16.68], [-3.91, 7.9, 17.8], [-2.01, 9.89, 19.11], [0.26, 11.88, 20.28], [-5.93, 7.9, 7.25], [0.0, 1.97, 8.35], [-5.93, 7.9, 9.54], [-5.93, 9.88, 10.79], [0.0, 15.81, 11.98], [1.98, 1.98, 13.1], [0.0, 1.98, 14.35], [-5.93, 7.91, 15.51], [-0.04, 2.05, 16.68], [7.86, 7.9, 17.8], [-5.93, 9.89, 18.79], [3.68, 3.93, 20.28], [1.98, 3.95, 7.25], [0.0, 5.93, 8.35], [1.98, 3.95, 9.54], [1.98, 5.93, 10.79], [0.0, 3.95, 11.98], [1.98, 5.93, 13.1], [0.0, 5.93, 14.35], [1.98, 3.99, 15.48], [0.0, 6.02, 16.75], [-0.0, 4.03, 17.94], [1.97, 6.07, 19.2], [4.14, 7.9, 20.62], [1.98, 7.9, 7.25], [0.0, 9.88, 8.35], [1.98, 7.9, 9.54], [1.98, 9.88, 10.79], [0.0, 7.9, 11.98], [1.98, 9.88, 13.1], [0.0, 9.88, 14.35], [1.98, 7.9, 15.51], [0.0, 9.79, 16.75], [-0.06, 7.9, 18.15], [1.97, 9.74, 19.21], [3.68, 11.88, 20.28], [1.98, 11.85, 7.25], [0.0, 13.83, 8.35], [1.98, 11.85, 9.54], [-5.93, 5.93, 10.79], [0.0, 11.86, 11.98], [-5.93, 5.93, 13.1], [0.0, 13.83, 14.35], [1.98, 11.82, 15.48], [-0.04, 13.76, 16.68], [0.0, 11.78, 17.94], [-5.93, 5.93, 18.8], [-4.11, 7.91, 20.03], [-1.97, 11.85, 7.25], [3.96, 5.93, 8.35], [-1.97, 11.85, 9.54], [-1.97, 13.83, 10.79], [-3.95, 11.86, 11.98], [5.93, 5.93, 13.1], [3.95, 5.93, 14.35], [-1.98, 11.86, 15.5], [3.95, 6.02, 16.75], [3.95, 4.03, 17.94], [-1.95, 13.82, 19.11], [-7.75, 7.91, 20.03], [5.93, 7.9, 7.25], [3.96, 9.88, 8.35], [5.93, 7.9, 9.54], [-1.97, 1.97, 10.79], [3.95, 7.9, 11.98], [-1.98, 1.98, 13.1], [3.95, 9.88, 14.35], [5.88, 7.91, 15.52], [3.95, 9.79, 16.75], [4.01, 7.9, 18.15], [-1.95, 1.99, 19.11], [0.27, 3.92, 20.28], [0.65, 14.49, 33.12], [0.66, 11.85, 33.12], [1.97, 13.17, 30.87], [-0.66, 13.17, 30.99], [0.66, 11.85, 28.76], [0.66, 14.49, 28.76], [-0.65, 13.17, 26.55], [1.97, 13.18, 26.55], [0.68, 14.5, 24.29], [0.64, 11.88, 24.34], [4.52, 5.4, 22.16], [-0.76, 13.2, 22.07], [-4.62, 9.22, 33.12], [-4.61, 6.58, 33.12], [-3.3, 7.9, 30.87], [-5.93, 7.9, 30.99], [-4.61, 6.58, 28.76], [-4.61, 9.22, 28.76], [-5.93, 7.9, 26.54], [-3.32, 7.9, 26.61], [-4.63, 9.2, 24.29], [-4.63, 6.6, 24.29], [7.09, 7.9, 22.26], [-5.93, 7.9, 21.8], [-1.98, 11.86, 33.12], [-1.98, 9.22, 33.12], [-0.67, 10.53, 30.87], [-3.3, 10.53, 30.99], [-1.98, 9.22, 28.76], [-1.98, 11.85, 28.76], [-3.31, 10.54, 26.55], [-0.67, 10.55, 26.61], [-1.98, 11.85, 24.29], [-2.06, 9.3, 24.49], [1.97, 2.71, 22.1], [-3.2, 10.5, 22.07], [3.29, 11.86, 33.12], [3.29, 9.22, 33.12], [4.6, 10.53, 30.87], [1.97, 10.53, 30.99], [3.29, 9.22, 28.76], [3.29, 11.85, 28.76], [1.97, 10.55, 26.59], [4.62, 10.55, 26.61], [3.31, 11.88, 24.34], [3.24, 9.29, 24.54], [-0.57, 10.4, 22.16], [1.97, 10.49, 22.24], [-1.98, 6.59, 33.12], [-1.98, 3.95, 33.12], [-0.67, 5.26, 30.87], [-3.3, 5.26, 30.99], [-1.98, 3.95, 28.76], [-1.98, 6.58, 28.76], [-3.31, 5.26, 26.55], [-0.67, 5.25, 26.61], [-2.06, 6.5, 24.49], [-1.98, 3.95, 24.29], [1.97, 13.08, 22.1], [-3.2, 5.3, 22.07], [0.65, 9.22, 33.12], [0.66, 6.58, 33.12], [1.97, 7.9, 30.87], [-0.66, 7.9, 30.99], [0.66, 6.58, 28.76], [0.66, 9.22, 28.76], [-0.67, 7.9, 26.59], [1.97, 7.9, 26.67], [0.71, 9.29, 24.53], [0.71, 6.5, 24.53], [-3.15, 7.9, 22.26], [-0.62, 7.9, 22.96], [5.92, 9.22, 33.12], [5.93, 6.58, 33.12], [7.24, 7.9, 30.87], [4.61, 7.9, 30.99], [5.93, 6.58, 28.76], [5.93, 9.22, 28.76], [4.62, 7.9, 26.59], [7.27, 7.9, 26.61], [6.01, 9.3, 24.49], [6.01, 6.5, 24.49], [1.97, 7.9, 22.23], [4.57, 7.9, 22.96], [0.65, 3.95, 33.12], [0.66, 1.31, 33.12], [1.97, 2.63, 30.87], [-0.66, 2.63, 30.99], [0.66, 1.31, 28.76], [0.66, 3.95, 28.76], [-0.65, 2.63, 26.55], [1.97, 2.62, 26.55], [0.64, 3.92, 24.34], [0.68, 1.3, 24.29], [4.52, 10.4, 22.16], [-0.76, 2.59, 22.07], [3.29, 6.59, 33.12], [3.29, 3.95, 33.12], [4.6, 5.26, 30.87], [1.97, 5.26, 30.99], [3.29, 3.95, 28.76], [3.29, 6.58, 28.76], [1.97, 5.25, 26.59], [4.62, 5.25, 26.61], [3.23, 6.5, 24.53], [3.31, 3.92, 24.34], [-0.57, 5.4, 22.16], [1.97, 5.31, 22.24]], "largest_force_eV_per_A": 0.031}, "run_times": ["structure search with the learned potential PET-MAD and D3 (204 atoms): 409 s on 16 vCPUs (AMD EPYC).", "r²SCAN+rVV10 relaxation of a slab in our DFT code, 5 runs (96 to 204 atoms): 97 to 538 s each on 16 vCPUs (AMD EPYC, Intel Xeon).", "r²SCAN+rVV10 single point of a slab in our DFT code, 2 runs (204 atoms): 323 to 406 s each on 60 vCPUs (Intel Xeon).", "r²SCAN+rVV10 single point of a slab in our DFT code, 3 runs (96 to 108 atoms): 104 to 200 s each on 16 vCPUs (AMD EPYC, Intel Xeon)."]}